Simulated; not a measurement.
{"formula": "BaSr2Zn2Ge2", "space_group": "R-3m", "property": "magnetic ground state among collinear orders", "method": {"name": "r²SCAN+rVV10", "program": "dft", "known_error": "On metals with no moment on V to Ni or in an f shell in our tests, it told rightly whether a magnet has a net moment or is an antiferromagnet in 4 of 7, gave moments to 7 of 18 that have no magnetic order, and made weak magnets' moments several times too large. Its competing phases and elements may have used any of our builds. Put on one zero, their energies agreed within 0.13 meV per atom in nine of ten, but about one magnetic run in fifty ended in another state."}, "notes": ["This is the lowest state found from two collinear starts."], "caution": "Some of these results are doubtful; see the notes after them.", "structure": {"cell": {"a": 4.354, "c": 38.969}, "sites": [["Ba", "3a", 0, 0, 0], ["Sr", "6c", 0, 0, 0.1182], ["Zn", "6c", 0, 0, 0.3965], ["Ge", "6c", 0, 0, 0.2702]], "relaxed_in": "r²SCAN+rVV10", "starting_structure": "a calculated one from the Alexandria database"}, "values": {"magnetic_order": "ferromagnetic", "kind_of_order_is_decided_in_this_method": false, "net_moment_μB_per_formula_unit": 0.25, "magnetisation_T": 0.014, "spin_polarisation_at_fermi_level_percent": -18}, "ground_state": {"method": "r²SCAN+rVV10", "program": "dft", "energy_above_hull_meV_per_atom": 67}, "notes_on_the_results": {"notes": ["The polarisation is averaged over about 0.1 eV, and is negative since it favours the minority spin.", "The magnetic order is undecided, since no order with opposed spins was tried. The values are for parallel spins. The moment lies between the atoms. DFT often gives a metal weak moments that the real one lacks, so this one's may not be real."]}}